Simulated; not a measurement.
{"formula": "WCr3Ir4", "space_group": "I4/mmm", "property": "magnetic moments under pressure", "method": {"name": "r²SCAN, from cells of slightly less and more volume with the shape and atoms relaxed, at 0 K", "program": "dft", "known_error": "In our tests of r²SCAN on three strongly magnetic metals, the net moment's fall with pressure was within 12% of the measured one in two of them, but three times too small in YFe₂, and in 29 crystals whose d ln m/d ln V was 1 or more, another meta-GGA found no magnetic order in half, and typically differed by a factor of two in the rest."}, "notes": ["r²SCAN can give V, Cr or Mn moments that are too large, or that the real metal lacks, and may then make it far too soft. In one test, on ten metals in which a third or more of the atoms were of those elements and had at least 1 μB, three bulk moduli were 24 to 43% below the measured ones, and the rest within 18%.", "The values leave out spin–orbit coupling.", "The remaining notes are on the crystal's structure and ground state.", "r²SCAN puts the magnetic metals Cr, Fe and Co too low in energy beside many of their compounds, so one that has been made can seem unstable, most of all where that element is among its competing phases.", "r²SCAN can give a metal moments that are too large, or that the real one lacks, and can choose the wrong order.", "r²SCAN's large moments on Cr made several metals' volumes over 5% too large in our tests."], "structure": {"cell": {"a": 3.879, "c": 14.881}, "sites": [["W", "2a", 0, 0, 0], ["Cr", "2b", 0, 0, 0.5], ["Cr", "4e", 0, 0, 0.2505], ["Ir", "8g", 0, 0.5, 0.1243]], "relaxed_in": "r²SCAN", "starting_structure": "a calculated one from the Alexandria database"}, "values": {"log_moment_slope_with_log_volume": 1.85, "hydrostatic_bulk_modulus_GPa": 238}, "ground_state": {"method": "r²SCAN", "program": "dft", "energy_above_hull_meV_per_atom": 14, "magnetic_order": "antiferromagnetic"}, "notes_on_the_results": {"notes": ["With 2% less and more volume (steps of 0.02 in ln V), and the shape and atoms relaxed, in the same magnetic order, the pressure changes by +5.00 and −4.52 GPa, which is a bulk modulus of 238 GPa. Each 1% of volume changes a by 0.39% and c by 0.21%.", "The integral of the spin density's size, which is 1.19 μB per atom, changes by −3.88% when squeezed and by +3.52% when stretched, so d ln m/d ln V is 1.85."]}, "run_times": {"this_property": ["r²SCAN relaxation in a fixed cell, 5 runs (16 atoms, 392 k-points, spin-polarised): from 22 s (2 steps) to 33 s (3 steps) on 16 vCPUs (AMD EPYC), summing to 2.4 min."]}}